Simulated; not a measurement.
{"material": "amorphous SiO₂/largely crystalline HfO₂ with an oxide layer of 75% Mg and 25% V", "family": "dipole layers between amorphous silica and largely crystalline hafnia", "design": {"dopant": "V", "codopant": "Mg", "share": 75}, "added_cations_1e14_per_cm2": {"Mg": 5.44, "V": 1.81}, "method": "Learned potentials made this structure. NEP89 quenched the two films, and PET-MAD relaxed them, and then, with every mass set to 25 u, melted the middle of the stack at 5000 K, held it at 3200 K for 4.5 ps, cooled it to 1400 K in 9 ps and then to 100 K, and relaxed it. r²SCAN at 500 eV (PAW, Γ point, dipole correction) then relaxed it for up to 12 steps, towards 0.12 eV/Å. Atoms tagged 0 stayed where the potentials put them, and those tagged 2 moved as one body. The undoped stacks' and crystalline oxides' values were calculated beforehand in the DFT code, with the same PAW files. A threshold shift is the vacuum step of a blank, which is the same stack with a layer of HfO₂, less this stack's.", "check_against_measurements": "This method missed its check: for six elements, differences between mean shifts were 0.32 V off, where 0.25 was allowed and predicting no change gives 0.44. That supports a large change's direction, and not its size. The other quantities are unchecked. No measured shift was compared for V.", "limits": "There is no silicon channel, gate metal or fixed charge, and the layer was put at the interface by hand. The potentials have no explicit long-range electrostatics. PET-MAD's energies favour large dipoles more than r²SCAN's do, so it probably exaggerates differences between layers. The slab's free faces can set its gap. The melt's height is fixed by an assumed volume for each oxide, which the added thickness mostly repeats.", "note": "This is one small glass. Its step scatters from glass to glass by 0.6 to 1.2 V, depending on the layer, so only the mean of many is a prediction. A state's shares are as the DFT code divides it among the atoms, and another division would give other shares.", "zero_of_the_shifts": "The blank only adds HfO₂ to HfO₂, which should shift nothing, yet its vacuum step lies 0.26 ± 0.05 V from that of the stack with no layer, for an unknown cause. So the zero of these shifts is unsure by about that much, and those from the blank were mostly more negative than the measured ones.", "threshold_shift_of_all_cells_V": {"mean": -0.298, "standard_error": 0.081, "cells": 127, "mean_from_the_stack_with_no_layer": -0.029}, "r2SCAN": {"vacuum_step_hafnia_less_silica_eV": -1.464, "slab_gap_eV": 2.236, "highest_filled_state_shares": {"Si": 0.04, "O": 0.95, "Hf": 0.0, "Mg": 0.01, "V": 0.0}, "lowest_empty_state_shares": {"Si": 0.0, "O": 0.26, "Hf": 0.03, "Mg": 0.01, "V": 0.7}, "threshold_shift_V": 0.502, "largest_force_left_eV_per_angstrom": 0.295, "dopants": {"Mg": {"effective_coordination_number": 4.37, "oxygen_bond_angstrom": 2.05, "share_of_its_oxygens_on_Si": 0.41, "share_of_its_oxygens_on_Hf": 0.64}, "V": {"effective_coordination_number": 3.47, "oxygen_bond_angstrom": 1.688, "share_of_its_oxygens_on_Si": 0.25, "share_of_its_oxygens_on_Hf": 0.38}}, "Si_O_Si_bridges": 42, "oxygens_on_one_Si": 13, "O_O_bonds": 0}, "structure_from_the_learned_potentials": {"cell_angstrom": [10.5, 10.5, 28.0], "elements": "Si O Si O O Si Si O Si O O O O Si O Si O O O O Si O Si O O Si Si Si O O O O Si O O Si O O O Si O O O Si O Si O O O O O O O Si Si O O O O O O O Si Si Si O Si O O Si O O Hf Hf Hf Hf Hf O O O Hf Hf O Hf Hf O O O O O O Hf O O O O O O Hf Hf O Hf O O O O O O Hf O O O Hf O Hf O Hf Hf O O O O O Hf O Hf O O O O O Hf Hf O Hf Hf O O O O O O O O O O Mg O O Mg V Mg Mg O O O Mg O O O Mg O V", "tags": "1111001010010000000001011110000101010010101000101011001100011111111100112221222221112211211212121111121211121212221211212212121212211221211121221111111111111111111", "positions_angstrom": [[7.169, 4.804, 8.893], [3.045, 5.102, 9.128], [10.468, 2.001, 11.177], [9.65, 10.373, 14.874], [0.617, 8.298, 5.572], [5.634, 7.336, 8.253], [4.16, 4.035, 9.806], [6.863, 6.361, 8.702], [10.32, 0.034, 13.372], [8.092, 10.269, 7.648], [0.619, 5.64, 5.708], [4.863, 7.993, 9.522], [3.835, 1.949, 5.082], [0.667, 4.243, 6.538], [4.625, 6.351, 7.427], [8.202, 0.136, 6.054], [4.425, 3.103, 7.323], [7.179, 9.641, 5.242], [0.771, 4.534, 8.136], [8.822, 2.155, 8.282], [4.677, 1.736, 8.162], [5.772, 4.268, 9.548], [8.435, 2.931, 6.916], [0.616, 1.007, 10.009], [9.192, 5.901, 11.792], [5.397, 10.461, 12.747], [8.519, 1.77, 16.15], [1.352, 7.004, 6.168], [7.817, 1.752, 5.931], [5.42, 7.312, 5.08], [9.778, 3.491, 6.216], [8.92, 10.27, 12.479], [3.579, 0.453, 5.725], [0.366, 1.469, 12.691], [2.006, 3.444, 6.105], [3.806, 8.787, 10.472], [9.753, 10.49, 5.574], [1.272, 7.04, 7.801], [2.689, 9.658, 9.659], [5.799, 8.831, 5.647], [1.672, 0.933, 15.359], [2.869, 7.014, 5.619], [7.3, 0.84, 15.504], [7.788, 0.97, 8.697], [6.238, 1.427, 8.486], [0.658, 9.84, 6.07], [8.593, 4.674, 9.681], [2.009, 0.063, 5.515], [0.637, 5.987, 10.171], [0.725, 9.852, 7.679], [7.805, 0.145, 10.078], [8.825, 2.074, 11.26], [3.978, 0.544, 7.303], [3.627, 3.347, 5.928], [9.46, 6.606, 13.234], [0.314, 8.872, 10.252], [5.976, 8.555, 7.24], [4.214, 4.76, 5.329], [7.401, 4.099, 7.439], [1.109, 9.552, 13.185], [8.594, 7.886, 13.667], [3.968, 2.403, 9.541], [9.882, 4.986, 10.641], [1.552, 5.748, 8.84], [7.987, 0.732, 11.567], [4.615, 9.739, 11.511], [1.028, 9.963, 9.37], [0.546, 6.809, 13.367], [4.566, 9.791, 5.164], [4.319, 6.324, 5.824], [6.276, 9.441, 13.613], [3.102, 7.566, 11.401], [6.811, 4.204, 21.388], [9.398, 2.45, 22.486], [4.148, 9.453, 22.479], [6.132, 3.972, 17.071], [9.401, 9.45, 22.484], [8.252, 0.704, 22.912], [5.402, 5.951, 20.903], [2.68, 5.953, 21.099], [1.564, 4.204, 21.39], [3.636, 5.845, 18.841], [2.232, 4.264, 19.349], [9.697, 4.786, 15.724], [9.398, 5.949, 22.486], [5.442, 4.206, 22.863], [10.22, 9.537, 17.947], [3.178, 6.239, 16.972], [0.192, 7.706, 22.852], [2.125, 9.305, 17.369], [0.224, 3.612, 10.982], [1.565, 7.704, 21.382], [4.358, 0.689, 13.746], [8.25, 4.204, 22.914], [5.509, 6.306, 12.703], [0.191, 4.199, 22.86], [0.404, 6.469, 16.236], [1.008, 3.941, 15.258], [4.676, 7.695, 16.478], [6.085, 0.62, 17.463], [4.518, 0.818, 18.923], [6.814, 7.698, 21.384], [4.351, 7.778, 18.732], [2.678, 2.456, 21.102], [3.111, 5.733, 13.588], [1.894, 0.738, 19.197], [7.287, 4.157, 19.31], [0.153, 2.446, 20.904], [3.311, 2.551, 18.982], [7.932, 5.949, 21.092], [1.87, 7.467, 19.292], [5.399, 2.462, 20.903], [6.815, 0.703, 21.384], [2.677, 9.454, 21.091], [0.99, 0.533, 17.345], [5.441, 0.705, 22.851], [8.402, 9.241, 18.832], [3.514, 9.538, 18.875], [8.252, 7.696, 22.912], [9.698, 1.495, 17.307], [7.927, 2.455, 21.098], [3.001, 7.707, 22.909], [8.706, 5.505, 14.221], [4.148, 2.455, 22.489], [2.187, 2.437, 17.288], [1.562, 0.703, 21.385], [7.013, 7.854, 19.34], [3.001, 0.702, 22.91], [5.098, 2.155, 16.648], [0.15, 9.454, 20.899], [5.442, 7.704, 22.855], [7.704, 9.201, 14.897], [7.668, 6.046, 18.711], [3.001, 4.207, 22.92], [4.15, 5.954, 22.488], [0.669, 7.728, 17.778], [5.4, 9.449, 20.896], [7.375, 0.586, 19.211], [3.334, 8.19, 15.064], [4.564, 3.994, 18.462], [0.157, 5.949, 20.905], [9.342, 7.272, 18.547], [0.192, 0.698, 22.858], [7.924, 9.451, 21.102], [4.779, 9.637, 17.076], [6.423, 7.552, 15.475], [6.662, 5.941, 14.323], [9.042, 2.939, 15.225], [3.396, 3.088, 14.682], [5.214, 2.348, 14.66], [2.088, 2.669, 15.516], [2.766, 9.961, 14.311], [1.075, 8.036, 11.812], [3.934, 4.467, 11.37], [7.536, 9.469, 17.093], [6.512, 1.053, 12.194], [1.968, 6.679, 14.91], [5.868, 5.978, 17.702], [7.497, 2.427, 17.34], [8.275, 5.03, 17.06], [8.35, 2.413, 19.105], [6.024, 4.226, 15.14], [3.951, 6.028, 12.236]]}, "structure_after_r2SCAN": {"cell_angstrom": [10.5, 10.5, 28.0], "elements": "Si O Si O O Si Si O Si O O O O Si O Si O O O O Si O Si O O Si Si Si O O O O Si O O Si O O O Si O O O Si O Si O O O O O O O Si Si O O O O O O O Si Si Si O Si O O Si O O Hf Hf Hf Hf Hf O O O Hf Hf O Hf Hf O O O O O O Hf O O O O O O Hf Hf O Hf O O O O O O Hf O O O Hf O Hf O Hf Hf O O O O O Hf O Hf O O O O O Hf Hf O Hf Hf O O O O O O O O O O Mg O O Mg V Mg Mg O O O Mg O O O Mg O V", "tags": "1111001010010000000001011110000101010010101000101011001100011111111100112221222221112211211212121111121211121212221211212212121212211221211121221111111111111111111", "positions_angstrom": [[7.166, 4.806, 8.885], [3.061, 5.093, 9.035], [10.472, 2.022, 11.1], [9.819, 10.718, 14.929], [0.617, 8.298, 5.572], [5.634, 7.336, 8.253], [4.152, 4.013, 9.725], [6.863, 6.361, 8.702], [10.386, 0.096, 13.329], [8.092, 10.269, 7.648], [0.619, 5.64, 5.708], [4.826, 7.945, 9.496], [3.835, 1.949, 5.082], [0.667, 4.243, 6.538], [4.625, 6.351, 7.427], [8.202, 0.136, 6.054], [4.425, 3.103, 7.323], [7.179, 9.641, 5.242], [0.771, 4.534, 8.136], [8.822, 2.155, 8.282], [4.677, 1.736, 8.162], [5.772, 4.247, 9.529], [8.435, 2.931, 6.916], [0.578, 1.032, 9.919], [9.186, 5.969, 11.692], [5.406, 10.277, 12.49], [8.593, 1.377, 15.658], [1.352, 7.004, 6.168], [7.817, 1.752, 5.931], [5.42, 7.312, 5.08], [9.778, 3.491, 6.216], [8.879, 10.357, 12.615], [3.579, 0.453, 5.725], [0.464, 1.446, 12.563], [2.006, 3.444, 6.105], [3.744, 8.773, 10.366], [9.753, 10.49, 5.574], [1.272, 7.04, 7.801], [2.6, 9.574, 9.55], [5.799, 8.831, 5.647], [1.793, 0.742, 14.927], [2.869, 7.014, 5.619], [7.239, 0.508, 15.004], [7.788, 0.97, 8.697], [6.238, 1.427, 8.486], [0.658, 9.84, 6.07], [8.599, 4.669, 9.649], [2.009, 0.063, 5.515], [0.668, 6.006, 10.146], [0.725, 9.852, 7.679], [7.821, 0.189, 10.113], [8.833, 2.103, 11.303], [3.978, 0.544, 7.303], [3.627, 3.347, 5.928], [9.588, 6.5, 13.179], [0.229, 8.919, 10.274], [5.976, 8.555, 7.24], [4.214, 4.76, 5.329], [7.401, 4.099, 7.439], [0.996, 9.433, 13.173], [8.963, 7.889, 13.703], [3.956, 2.377, 9.525], [9.894, 5.015, 10.583], [1.569, 5.747, 8.813], [7.974, 0.776, 11.611], [4.555, 9.913, 11.17], [0.964, 9.955, 9.343], [0.692, 6.553, 13.191], [4.566, 9.791, 5.164], [4.319, 6.324, 5.824], [6.366, 9.071, 12.915], [3.133, 7.594, 11.395], [6.584, 3.865, 20.875], [9.172, 2.111, 21.974], [3.922, 9.114, 21.966], [6.075, 3.597, 16.723], [9.174, 9.111, 21.971], [8.025, 0.365, 22.399], [5.175, 5.612, 20.39], [2.454, 5.614, 20.586], [1.338, 3.864, 20.878], [3.344, 5.492, 18.435], [2.014, 3.91, 18.861], [9.752, 4.382, 15.392], [9.171, 5.61, 21.973], [5.216, 3.867, 22.35], [10.04, 9.364, 17.456], [3.178, 5.774, 16.501], [-0.035, 7.366, 22.34], [1.963, 9.074, 16.833], [0.221, 3.632, 10.928], [1.338, 7.365, 20.87], [4.443, 0.246, 13.683], [8.024, 3.864, 22.402], [5.68, 6.123, 12.317], [-0.035, 3.86, 22.347], [0.386, 6.135, 15.913], [1.128, 3.715, 14.8], [4.657, 7.282, 16.126], [5.995, 0.311, 17.029], [4.394, 0.478, 18.462], [6.587, 7.359, 20.871], [4.155, 7.394, 18.263], [2.451, 2.116, 20.59], [3.466, 5.55, 13.531], [1.769, 0.425, 18.707], [7.081, 3.806, 18.808], [-0.073, 2.106, 20.392], [3.24, 2.225, 18.53], [7.706, 5.61, 20.58], [1.665, 7.154, 18.775], [5.172, 2.122, 20.39], [6.588, 0.364, 20.872], [2.451, 9.115, 20.578], [0.837, 0.356, 16.823], [5.214, 0.366, 22.338], [8.272, 8.935, 18.399], [3.369, 9.231, 18.345], [8.025, 7.357, 22.399], [9.652, 1.458, 17.062], [7.7, 2.116, 20.585], [2.775, 7.368, 22.397], [8.733, 5.397, 14.06], [3.922, 2.116, 21.976], [2.165, 2.189, 16.834], [1.336, 0.364, 20.872], [6.873, 7.515, 18.843], [2.774, 0.363, 22.397], [4.962, 1.873, 16.292], [-0.076, 9.115, 20.386], [5.215, 7.365, 22.343], [7.495, 8.89, 14.501], [7.64, 5.707, 18.268], [2.774, 3.868, 22.407], [3.923, 5.615, 21.976], [0.496, 7.546, 17.28], [5.174, 9.11, 20.383], [7.215, 0.274, 18.752], [3.317, 7.824, 14.777], [4.433, 3.767, 18.082], [-0.07, 5.61, 20.393], [9.225, 7.059, 18.105], [-0.035, 0.359, 22.346], [7.698, 9.112, 20.589], [4.699, 9.266, 16.668], [6.344, 7.288, 14.947], [6.675, 5.539, 13.98], [8.977, 2.656, 14.768], [3.547, 2.816, 14.181], [5.393, 1.994, 14.28], [2.24, 2.446, 15.049], [2.805, 9.624, 14.201], [1.052, 7.964, 11.735], [3.847, 4.43, 11.267], [7.409, 9.174, 16.652], [6.464, 1.059, 12.214], [2.041, 6.207, 14.729], [6.02, 5.669, 17.067], [7.4, 2.021, 16.826], [8.529, 4.562, 16.877], [8.351, 2.126, 18.564], [6.132, 3.848, 14.777], [4.058, 5.978, 12.099]]}, "run_times": ["melt and quench of 2 cells with the learned potential PET-MAD, 64 runs (163 atoms): 3,228 to 6,364 s each on 4 vCPUs (AMD EPYC, Intel Xeon).", "r²SCAN relaxation, 128 runs (163 atoms): 107 to 753 s each on 16 vCPUs (AMD EPYC, Intel Xeon).", "HSE06 single point, 4 runs (163 atoms): 547 to 902 s each on 16 vCPUs (AMD EPYC, Intel Xeon)."]}